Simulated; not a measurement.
{"material": "amorphous P₀.₈Al₀.₂O₁.₆₇N₀.₄₂ on GaN", "family": "amorphous insulators on GaN and silicon carbide", "design": {"channel": "GaN", "host": "P", "guest": "Al", "share": 0.2, "nitrogen": 0.2}, "what": "one cell of amorphous P₀.₈Al₀.₂O₁.₆₇N₀.₄₂", "formula": "Al7N15O58P28", "method": "Quenched from the melt with the learned potential PET-MAD, which also gave the vibrations, and relaxed with its cell in r²SCAN (our DFT code). The gap with vibrations is from one snapshot, so its difference from the gap at rest is noisy. A gap is at Γ. It passes over one filled level for every 20 anions, and up to as many empty ones that are spread over fewer than ten atoms. The optical permittivity is from r²SCAN in VASP.", "check_against_measurements": {"summary": "Barriers for holes were compared with 18 photoemission values from three groups, mostly of simple oxides on GaN. A change of insulator within one group's values was 0.63 eV off, against 1.03 eV for predicting no change, but among the metal oxides alone it was hardly better than predicting no change. Barriers for electrons failed the same check (1.6 eV off, no better than no change), and oxynitrides, the interface's own dipole and the other properties are unchecked.", "properties": {"barrier for holes": {"bar": "missed, with an error in a change of 0.63 eV, where 0.5 was allowed and predicting no change gives 1.03", "least_change_taken_as_resolved": "0.65 eV"}}, "failed": {"barrier for electrons": "an error in a change of 1.63 eV, against a bar of 0.50 and 1.60 for predicting no change"}}, "known_limit": "Against 12 measured cases on GaN and SiC, ten of this method's conduction edges were within about 0.8 eV, as often high as low. MgO's was about 3 eV too low, and that of an oxide of Al and Ti 1.5 eV too high. So a change in the barrier for electrons between insulators was no better than predicting none.", "caveats": ["By our own rule, a cell is partly crystallised if its cations' strongest Bragg peak is over half a perfect crystal's. Glassy ones have 0.15 to 0.4 of it, and some lie between.", "The hybrid's gaps of these glasses can miss those of real films by about 2 eV either way. Silica's is 9.9 eV against a measured 8.9 (Afanas'ev and Stesmans, 2000), and MgO's barriers on GaN are 2.3 eV for holes and 0.1 for electrons, against a measured 1.2 and 2.8 (Supardan and colleagues, 2019)."], "quench_ps": 14.1, "partly_crystallised": false, "density_g_cm3": 2.09, "optical_permittivity_zz": 2.225, "gap_ev": {"r2scan": 4.956, "hse06": 5.962, "dielectric_dependent_pbe0": 8.686, "dielectric_dependent_pbe0_with_vibrations": 8.091}, "cations": {"Al": {"anions_around": 4.0, "median_bond_angstrom": 1.769}, "P": {"anions_around": 4.0, "median_bond_angstrom": 1.573}}, "largest_force_left_ev_angstrom": 0.04, "structure_from_learned_potential": {"lattice_angstrom": [[11.908, 0.0, 0.0], [0.0, 11.908, 0.0], [0.0, 0.0, 11.908]], "sites_fractional": [["N", 0.9379, 0.7952, 0.8515], ["O", 0.3601, 0.4144, 0.6712], ["Al", 0.5292, 0.0557, 0.3296], ["O", 0.3778, 0.307, 0.4981], ["O", 0.6827, 0.424, 0.2223], ["O", 0.2332, 0.5243, 0.7898], ["O", 0.7513, 0.3581, 0.032], ["O", 0.0131, 0.3688, 0.5423], ["N", 0.6373, 0.1761, 0.0115], ["P", 0.6859, 0.0663, 0.5185], ["N", 0.7271, 0.2351, 0.3211], ["P", 0.0533, 0.7337, 0.8617], ["O", 0.8974, 0.8533, 0.0897], ["O", 0.1242, 0.1037, 0.2066], ["O", 0.1864, 0.1746, 0.9751], ["O", 0.6889, 0.8239, 0.1282], ["O", 0.8787, 0.4727, 0.1522], ["O", 0.7694, 0.6652, 0.8983], ["P", 0.7629, 0.8508, 0.6154], ["O", 0.0393, 0.5934, 0.8647], ["O", 0.0735, 0.5359, 0.654], ["O", 0.0366, 0.7718, 0.4424], ["P", 0.779, 0.8852, 0.064], ["P", 0.3511, 0.2104, 0.4069], ["P", 0.3495, 0.4293, 0.5375], ["P", 0.1697, 0.0626, 0.4649], ["N", 0.1381, 0.7254, 0.755], ["O", 0.756, 0.8695, 0.9337], ["O", 0.8889, 0.2314, 0.7136], ["N", 0.3014, 0.3309, 0.872], ["P", 0.2077, 0.3106, 0.9702], ["P", 0.8091, 0.7802, 0.8468], ["P", 0.717, 0.2574, 0.9509], ["Al", 0.0345, 0.883, 0.0429], ["Al", 0.8901, 0.2967, 0.5858], ["O", 0.4443, 0.9362, 0.313], ["O", 0.8833, 0.851, 0.56], ["O", 0.5613, 0.972, 0.0183], ["O", 0.7031, 0.5593, 0.0632], ["Al", 0.5526, 0.824, 0.0565], ["N", 0.162, 0.9561, 0.3679], ["N", 0.5591, 0.707, 0.968], ["P", 0.644, 0.6179, 0.9396], ["Al", 0.2137, 0.3489, 0.219], ["O", 0.6898, 0.5848, 0.557], ["O", 0.8355, 0.2159, 0.9159], ["O", 0.0492, 0.0181, 0.994], ["P", 0.6857, 0.4365, 0.7936], ["P", 0.6312, 0.0626, 0.0766], ["O", 0.0978, 0.1627, 0.4027], ["P", 0.3668, 0.8775, 0.2324], ["O", 0.8892, 0.2129, 0.4694], ["N", 0.2947, 0.1085, 0.4659], ["P", 0.7569, 0.4574, 0.1183], ["O", 0.2894, 0.7938, 0.2888], ["O", 0.0491, 0.5199, 0.3565], ["O", 0.1139, 0.0248, 0.5668], ["O", 0.7198, 0.9733, 0.61], ["P", 0.1749, 0.5306, 0.3835], ["P", 0.1628, 0.9821, 0.2363], ["O", 0.6583, 0.6589, 0.3542], ["O", 0.6869, 0.7869, 0.5254], ["O", 0.4182, 0.5197, 0.4939], ["N", 0.6407, 0.4073, 0.4396], ["O", 0.6848, 0.1759, 0.5736], ["O", 0.4277, 0.8243, 0.1358], ["P", 0.9124, 0.7962, 0.4371], ["P", 0.6891, 0.4491, 0.5541], ["N", 0.0622, 0.3102, 0.2458], ["O", 0.6574, 0.3099, 0.8467], ["O", 0.5967, 0.0706, 0.1992], ["O", 0.2391, 0.4833, 0.2835], ["O", 0.1047, 0.7736, 0.9734], ["P", 0.0415, 0.1837, 0.2845], ["O", 0.285, 0.2664, 0.314], ["P", 0.2637, 0.3895, 0.764], ["Al", 0.9625, 0.4266, 0.2736], ["O", 0.6247, 0.4228, 0.6682], ["P", 0.1263, 0.5936, 0.7617], ["N", 0.2089, 0.4516, 0.5021], ["P", 0.8304, 0.1636, 0.3668], ["O", 0.5824, 0.0187, 0.4616], ["O", 0.8426, 0.4151, 0.3568], ["N", 0.1633, 0.3399, 0.692], ["O", 0.8086, 0.4159, 0.5764], ["P", 0.1129, 0.416, 0.5996], ["O", 0.866, 0.8565, 0.3418], ["O", 0.8074, 0.4511, 0.7896], ["P", 0.723, 0.3656, 0.3431], ["O", 0.0963, 0.8903, 0.179], ["O", 0.0247, 0.1634, 0.8478], ["O", 0.2052, 0.6497, 0.4134], ["N", 0.9212, 0.1321, 0.2746], ["O", 0.8552, 0.037, 0.8016], ["O", 0.2858, 0.9765, 0.1834], ["N", 0.7492, 0.7978, 0.731], ["Al", 0.1715, 0.7934, 0.384], ["O", 0.2666, 0.3282, 0.0859], ["O", 0.8498, 0.6756, 0.4562], ["P", 0.7151, 0.6722, 0.4605], ["O", 0.1012, 0.3724, 0.9595], ["O", 0.7773, 0.0513, 0.4199], ["N", 0.6087, 0.5179, 0.8625], ["P", 0.1182, 0.0842, 0.9052], ["O", 0.4658, 0.1832, 0.3577], ["O", 0.7603, 0.0148, 0.0802], ["P", 0.8991, 0.1507, 0.8113], ["O", 0.1848, 0.0167, 0.8287]]}, "structure_after_r2scan": {"lattice_angstrom": [[12.428, -0.001, 0.588], [-0.001, 12.048, 0.163], [0.588, 0.163, 11.671]], "sites_fractional": [["N", 0.9263, 0.7881, 0.8217], ["O", 0.341, 0.4378, 0.6242], ["Al", 0.5307, 0.0752, 0.3473], ["O", 0.319, 0.298, 0.4848], ["O", 0.6902, 0.4193, 0.2426], ["O", 0.2185, 0.534, 0.7629], ["O", 0.7313, 0.3451, 0.0494], ["O", 0.0089, 0.3746, 0.534], ["N", 0.636, 0.1606, 0.0112], ["P", 0.6875, 0.0698, 0.5311], ["N", 0.7387, 0.2314, 0.3345], ["P", 0.0394, 0.7417, 0.841], ["O", 0.9027, 0.8647, 0.087], ["O", 0.134, 0.0945, 0.1958], ["O", 0.1822, 0.1884, 0.9531], ["O", 0.7032, 0.8216, 0.1509], ["O", 0.8792, 0.4448, 0.1392], ["O", 0.7697, 0.662, 0.9078], ["P", 0.7542, 0.8499, 0.6237], ["O", 0.0321, 0.6014, 0.8585], ["O", 0.0607, 0.5416, 0.6443], ["O", 0.0483, 0.7707, 0.4993], ["P", 0.786, 0.8847, 0.0717], ["P", 0.3292, 0.2044, 0.3881], ["P", 0.3231, 0.4282, 0.4903], ["P", 0.152, 0.0541, 0.4549], ["N", 0.1279, 0.7299, 0.73], ["O", 0.7616, 0.864, 0.944], ["O", 0.8941, 0.2297, 0.713], ["N", 0.2961, 0.3434, 0.8337], ["P", 0.2091, 0.3212, 0.9463], ["P", 0.8032, 0.7764, 0.8483], ["P", 0.7124, 0.2524, 0.9595], ["Al", 0.0389, 0.8949, 0.0384], ["Al", 0.8931, 0.2948, 0.5824], ["O", 0.4497, 0.9601, 0.3324], ["O", 0.8755, 0.8632, 0.5726], ["O", 0.5685, 0.9607, 0.0575], ["O", 0.7152, 0.5495, 0.0763], ["Al", 0.5658, 0.8146, 0.1006], ["N", 0.1375, 0.9476, 0.3618], ["N", 0.5725, 0.7002, 0.0115], ["P", 0.6513, 0.6136, 0.9662], ["Al", 0.213, 0.3418, 0.1952], ["O", 0.7021, 0.5801, 0.5694], ["O", 0.8308, 0.2216, 0.9204], ["O", 0.0568, 0.0289, 0.9873], ["P", 0.6866, 0.4397, 0.8128], ["P", 0.6377, 0.0559, 0.0926], ["O", 0.0896, 0.1561, 0.3935], ["P", 0.3768, 0.8843, 0.2763], ["O", 0.8934, 0.2086, 0.4689], ["N", 0.2742, 0.0956, 0.4391], ["P", 0.7594, 0.4433, 0.1256], ["O", 0.306, 0.816, 0.3648], ["O", 0.0386, 0.511, 0.3279], ["O", 0.0973, 0.0213, 0.5662], ["O", 0.6996, 0.9643, 0.6164], ["P", 0.1571, 0.5324, 0.3447], ["P", 0.1687, 0.973, 0.229], ["O", 0.7183, 0.6508, 0.3579], ["O", 0.6998, 0.7804, 0.5302], ["O", 0.3996, 0.4912, 0.4132], ["N", 0.6521, 0.4014, 0.4615], ["O", 0.6975, 0.1709, 0.595], ["O", 0.4415, 0.8129, 0.1907], ["P", 0.9348, 0.7933, 0.4673], ["P", 0.698, 0.4459, 0.5708], ["N", 0.0663, 0.2995, 0.2291], ["O", 0.6576, 0.3119, 0.8612], ["O", 0.6135, 0.0802, 0.2188], ["O", 0.2274, 0.478, 0.2487], ["O", 0.0837, 0.7889, 0.947], ["P", 0.045, 0.1744, 0.2726], ["O", 0.2845, 0.2574, 0.2834], ["P", 0.2522, 0.4042, 0.731], ["Al", 0.9627, 0.4115, 0.2569], ["O", 0.63, 0.4275, 0.691], ["P", 0.1144, 0.6003, 0.7456], ["N", 0.1908, 0.4692, 0.473], ["P", 0.838, 0.1591, 0.3712], ["O", 0.5852, 0.0457, 0.4757], ["O", 0.8487, 0.4073, 0.358], ["N", 0.1552, 0.3531, 0.6718], ["O", 0.8108, 0.4094, 0.5861], ["P", 0.101, 0.4272, 0.5833], ["O", 0.9193, 0.8401, 0.354], ["O", 0.8039, 0.4533, 0.8005], ["P", 0.733, 0.3601, 0.3574], ["O", 0.1202, 0.889, 0.155], ["O", 0.0181, 0.1807, 0.8531], ["O", 0.1756, 0.6558, 0.3516], ["N", 0.9276, 0.1263, 0.2709], ["O", 0.8691, 0.0398, 0.8174], ["O", 0.2971, 0.9621, 0.2028], ["N", 0.7335, 0.7972, 0.7443], ["Al", 0.165, 0.7946, 0.402], ["O", 0.2697, 0.3294, 0.0555], ["O", 0.8708, 0.6759, 0.4929], ["P", 0.7457, 0.6673, 0.4734], ["O", 0.1091, 0.3873, 0.9503], ["O", 0.7829, 0.0478, 0.4307], ["N", 0.6125, 0.5192, 0.8896], ["P", 0.1148, 0.1022, 0.8895], ["O", 0.4508, 0.1919, 0.3605], ["O", 0.7622, 0.0121, 0.0832], ["P", 0.9024, 0.1555, 0.8176], ["O", 0.1758, 0.0451, 0.797]]}, "run_times": ["r²SCAN and HSE06 on the channel's crystal in our DFT code (4 atoms): 11 s on 16 vCPUs (Intel Xeon).", "melt, quench and vibrations of the glass with PET-MAD, 6 runs (108 atoms): 1,962 to 2,296 s each on 4 vCPUs (AMD EPYC).", "r²SCAN relaxation of the glass in our DFT code, 6 runs (108 atoms): 320 to 1,311 s each on 16 vCPUs (AMD EPYC, Intel Xeon).", "levels of the glass in our DFT code, once with HSE06 and twice with dielectric-dependent PBE0, 6 runs (108 atoms): 285 to 756 s each on 16 vCPUs (Intel Xeon).", "melt and quench of the insulator on the channel with PET-MAD, 10 runs (300 atoms): 749 to 3,875 s each on 16 vCPUs (AMD EPYC, Intel Xeon).", "r²SCAN relaxation of the stack in our DFT code, 10 runs (390 atoms): 839 to 1,822 s each on 16 vCPUs (Intel Xeon)."]}